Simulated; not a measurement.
{"formula": "La8Al2Si", "space_group": "C2/m", "property": "plasma frequency and Fermi velocity", "method": {"name": "r²SCAN", "program": "The DFT code and BoltzTraP2 26.3.1", "known_error": "In our tests on 28 metals, its plasma frequencies missed the measured ones by 13% in the median and were mostly too high, most of all in the magnets Fe and FeSn, at 1.7 and 2.6 times the measured."}, "notes": ["BoltzTraP2 interpolated the bands from 4016 irreducible k-points. The sums over the Fermi surface are at 300 K, without spin–orbit coupling. The plasma frequency is Drude's, unscreened. All electrons are taken to have one mean free path λ, which isn't calculated. Correlations that make electrons heavier are left out."], "values": {"plasma_frequency_eV": 2.18, "rms_fermi_velocity_1e5_m_per_s": 2.63, "resistivity_times_mean_free_path_1e-16_ohm_m2": 29.4, "lowest_plasma_frequency_eV": 1.77, "highest_plasma_frequency_eV": 2.67, "resistivity_times_mean_free_path_along_best_axis_1e-16_ohm_m2": 21.2, "resistivity_times_mean_free_path_along_worst_axis_1e-16_ohm_m2": 39.9}, "structure": {"cell": {"a": 19.116, "b": 5.371, "c": 6.963, "beta": 107.45}, "sites": [["La", "4i", 0.0887, 0, 0.454], ["La", "4i", 0.1545, 0, 0.9695], ["La", "4i", 0.2831, 0, 0.7161], ["La", "4i", 0.5012, 0, 0.233], ["Al", "4i", 0.3293, 0, 0.2836], ["Si", "2a", 0, 0, 0]], "relaxed_in": "r²SCAN", "starting_structure": "a calculated one from the Alexandria database"}, "ground_state": {"method": "r²SCAN", "program": "dft", "energy_above_hull_meV_per_atom": 47, "magnetic_order": "none"}, "notes_on_the_results": {"notes": ["The plasma frequency is 2.67 eV at 18° from a, 2.02 at 18° from the normal to the ab plane and 1.77 along b, with a root mean square of 2.18. On their own k-mesh, these sums have 0.82 states per eV and atom at the Fermi level.", "The resistivity times λ is 21.2 × 10⁻¹⁶ Ω m² at 11° from [10−1], 33.3 at 28° from the normal to the ab plane and 39.9 along b, with a harmonic mean of 29.4."]}, "run_times": {"this_property": ["r²SCAN single point with band energies, 11 runs (11 atoms, 144 k-points): from 14 s (bands at 70 k-points) to 69 s (bands at 1,334 k-points) on 16 vCPUs (AMD EPYC), summing to 7.3 min.", "BoltzTraP2, band interpolation and Boltzmann transport, 4 runs (11 atoms, 9 bands): from 5 s (70 irreducible k-points) to 13 s (1,334 irreducible k-points) on 4 vCPUs (Intel Xeon), summing to 29 s.", "BoltzTraP2, band interpolation and Boltzmann transport (11 atoms, 9 bands, 4,016 irreducible k-points): 37 s on 32 vCPUs (Intel Xeon).", "Together these used 2.3 vCPU-hours."]}}